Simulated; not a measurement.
{"formula": "MnInO3", "space_group": "P6_3cm", "property": "pair of antisites", "of": {"defect": "In and Mn on each other's sites", "charge": 0}, "method": {"name": "r²SCAN+U (U = 1.7 eV on Mn) supercell, relaxed in a fixed cell", "program": "dft", "known_error": "It wasn't checked against measurement; in our tests larger cells changed it by up to 0.52 eV, and may change it by more where the two atoms aren't neighbours or leave their sites."}, "notes": ["Two nearby atoms of unlike elements, from among In and Mn, were exchanged in a ferrimagnetic supercell of 90 atoms that repeats every 10.2 Å, and all atoms were relaxed in the fixed cell.", "Only the neutral defect was calculated, though in a crystal with a gap a charged one may cost less.", "An element's sites are numbered in the order in which the structure lists them.", "The remaining notes are on the crystal's structure and ground state.", "In our tests on oxides, the gap in r²SCAN with a U missed measured ones by 0.5 eV on average, and was about as often too wide as too narrow.", "r²SCAN+U can choose the wrong magnetic order, or give one to a crystal that really has none."], "caution": "Some of these results are doubtful; see the notes after them.", "structure": {"cell": {"a": 5.912, "c": 11.477}, "sites": [["Mn", "6c", 0.3347, 0, 0], ["In", "2a", 0, 0, 0.228], ["In", "4b", "1/3", "2/3", 0.2634], ["O", "2a", 0, 0, 0.026], ["O", "4b", "1/3", "2/3", 0.4831], ["O", "6c", 0.3097, 0, 0.8348], ["O", "6c", 0.3591, 0, 0.1646]], "relaxed_in": "r²SCAN+U (U = 1.7 eV on Mn)", "starting_structure": "a calculated one from the Materials Project"}, "values": {"energy_to_exchange_two_nearby_atoms_eV": 1.06}, "ground_state": {"method": "r²SCAN+U", "program": "dft", "energy_above_hull_meV_per_atom": 0, "magnetic_order": "ferrimagnetic"}, "notes_on_the_results": {"notes": ["The cheapest pair is In2–Mn (3.35 Å), whose exchange takes 1.06 eV.", "The mean distance to the atoms that were nearest to each site goes from 2.21 to 2.08 Å with Mn on In2's site (6 O, which end at 1.96 to 2.28 Å) and from 1.95 to 2.08 Å with In on Mn's site (5 O). The only distance that shortens by 0.4 Å or more, to under 3.6 Å, is O–O, from 3.54 to 3.07 Å.", "The exchanged atoms' moments: Mn −3.5 μB, against +3.3 on its own site. Each is counted in a sphere whose size follows the atom's shortest bond, so part of a change can come from that. It changes the crystal's net moment by −8.00 μB. The crystal's gap in r²SCAN+U is 1.18 eV, and the swap leaves no level deep in it, and no free electrons or holes.", "With a U, electrons can settle in several states. Those beside the swap weren't fully searched, and no start moved an electron between atoms, so a lower state may have been missed.", "A learned potential (PET-OMat) gave DFT its first guesses, and found no other low minimum by pushing the atoms around this pair, leaving aside any in which it goes back. Also relaxed: another In2–Mn (3.35 Å), at the same energy; a third In2–Mn (3.35 Å), at the same energy; In2–Mn (3.61 Å), at the same energy; another In2–Mn (3.61 Å), at the same energy; a third In2–Mn (3.61 Å), at the same energy; a fourth In2–Mn (3.61 Å), at the same energy; a fourth In2–Mn (3.35 Å), at the same energy; In1–Mn (3.28 Å), 0.10 eV higher; another In1–Mn (3.28 Å), 0.10 eV higher; a further In2–Mn (3.61 Å), 0.11 eV higher; a further In2–Mn (3.61 Å), 0.11 eV higher; In1–Mn (3.69 Å), 0.11 eV higher; and 5 more.", "The remaining notes are on the crystal's structure and ground state.", "The crystal's relaxation began in space group P-3c1 with 30 atoms in the primitive cell, and didn't keep that symmetry."]}, "run_times": {"this_property": ["The learned potential PET-OMat, relaxations of a supercell with an antisite pair (90 atoms, 18 defect positions): 2.9 min on 16 vCPUs (AMD EPYC).", "r²SCAN+U relaxation in a fixed cell, 22 runs (90 atoms, 8 k-points, spin-polarised): from 48 s (5 steps) to 6.0 min (9 steps) on 16 vCPUs, summing to 60 min.", "r²SCAN+U single point, 36 runs (spin-polarised): from 30 s (90 atoms, 8 k-points) to 7.4 min (90 atoms, 3×3×3 k-mesh) on 16 vCPUs, summing to 99 min.", "Together these used 43 vCPU-hours.", "Its runs, timed or not, include those on the perfect crystal."]}}